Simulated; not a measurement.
{"formula": "BaCuScTe3", "space_group": "P2_1/m", "property": "effective masses", "method": {"name": "r²SCAN+rVV10 without spin–orbit coupling or phonons, as the bare bands' conductivity masses, averaged over each edge's carriers at 300 K", "program": "The DFT code and BoltzTraP2 26.3.1"}, "notes": ["A carrier's mass is the harmonic mean over directions.", "The distance to the next band is the least at one k-point, among the states within 0.1 eV of the edge.", "Spin–orbit coupling on its heavy atoms can change the masses markedly.", "Coordinates of k are in the reciprocal axes of the conventional cell.", "The remaining notes are on the crystal's structure and ground state.", "r²SCAN+rVV10 puts Cu's and Ag's filled d levels too high, so such a compound's gap is typically 0.6 to 1.1 eV too narrow, and can close."], "caution": "Some of these results are doubtful; see the notes after them.", "values": {"electron_mass_mₑ": 0.54, "electron_masses_by_direction_mₑ": {"along b": 0.29, "along a": 0.48, "normal to the ab plane": 20}, "electron_density_of_states_mass_mₑ": 1.1, "effective_density_of_conduction_states_at_300_K_per_cm3": 3e+19, "conduction_bottom_at": "Γ", "distance_to_the_next_conduction_band_eV": 0.35, "hole_mass_mₑ": 0.55, "hole_masses_by_direction_mₑ": {"along b": 0.25, "at 12° from [101]": 0.9, "at 8° from [10−1]": 3.6}, "hole_density_of_states_mass_mₑ": 0.8, "effective_density_of_valence_states_at_300_K_per_cm3": 1.8e+19, "valence_top_at": "Γ", "distance_to_the_next_valence_band_eV": 0.17}, "structure": {"cell": {"a": 9.044, "b": 4.304, "c": 9.706, "beta": 106.3}, "sites": [["Ba", "2e", 0.3017, 0.25, 0.248], ["Cu", "2e", 0.4276, 0.25, 0.9193], ["Sc", "2e", 0.8244, 0.25, 0.3457], ["Te", "2e", 0.3888, 0.25, 0.6352], ["Te", "2e", 0.7284, 0.25, 0.0362], ["Te", "2e", 0.9548, 0.25, 0.6603]], "relaxed_in": "r²SCAN+rVV10", "starting_structure": "a calculated one from the Open Quantum Materials Database"}, "ground_state": {"method": "r²SCAN+rVV10", "program": "dft", "energy_above_hull_meV_per_atom": 19, "magnetic_order": "none"}, "notes_on_the_results": {"notes": ["With spin–orbit coupling the conduction bottom is at a point near k = (0, 0, 0.17), so the electrons' masses may differ from these.", "The gap of these bands, 0.33 eV, is well under HSE06's with spin–orbit coupling, 0.64, so a light band's mass is probably too light.", "The remaining notes are on the crystal's structure and ground state.", "The crystal's relaxation moved far from the starting structure.", "The crystal lies 19 meV per atom above another structure of this formula, one from OQMD in space group Cmcm."], "on_the_method": {"known_error": "These bands' gap is far from HSE06's, which our tests don't cover, and a light band's mass can then be off by a factor of two or more."}}, "run_times": {"this_property": ["r²SCAN+rVV10 single point with band energies, 6 runs (12 atoms, 72 k-points): from 10 s (bands at 48 k-points) to 39 s (bands at 214 k-points) on 16 vCPUs (Intel Xeon), summing to 3.0 min.", "r²SCAN+rVV10 single point with band energies (12 atoms, 72 k-points, bands at 1 k-point): 19 s on 4 vCPUs (Intel Xeon).", "BoltzTraP2, band interpolation and Boltzmann transport (12 atoms, 4 bands, 617 irreducible k-points): 26 s on 4 vCPUs (AMD EPYC).", "Together these used 52 vCPU-minutes."]}}